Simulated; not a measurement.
{"formula": "GaV4S8", "space_group": "F-43m", "property": "relaxed structure and ground state", "method": {"name": "PBEsol", "program": "dft", "in_general": "The crystal is relaxed with density functional theory in a plane-wave PAW code, using PBEsol, a GGA functional, with spin. DFT starts from a learned potential's guess (PET-MAD or PET-OMat) where that lies near the starting structure, and from the starting structure too where the guess goes far. A few collinear magnetic orders are tried wherever a moment survives, and the relaxation keeps the starting symmetry unless such an order lowers it. All this is at 0 K, for perfectly ordered crystals, without zero-point energy, spin–orbit coupling, a Hubbard U or long-range dispersion forces."}, "structure": {"cell": {"a": 9.508}, "sites": [["Ga", "4a", 0, 0, 0], ["V", "16e", 0.3961, 0.3961, 0.3961], ["S", "16e", 0.1376, 0.1376, 0.1376], ["S", "16e", 0.6305, 0.6305, 0.6305]], "relaxed_in": "PBEsol", "starting_structure": "a measured one from the Crystallography Open Database", "before_relaxation": {"space_group": "F-43m", "cell": {"a": 9.661}, "sites": [["Ga", "4a", 0, 0, 0], ["V", "16e", 0.394, 0.394, 0.394], ["S", "16e", 0.1358, 0.1358, 0.1358], ["S", "16e", 0.6293, 0.6293, 0.6293]]}}, "values": {"volume_Å3_per_atom": 16.53, "density_g_per_cm3": 4.1, "formation_energy_eV_per_atom": -1.004, "band_gap_eV": 0.0, "magnetic_order": "none"}, "measured": ["Measured at an unlisted temperature: a = 9.661 Å (Pocha et al., Chemistry of Materials 12, 2882, 2000; COD 4002263). The relaxed volume is 4.7% smaller. In the measured cell, the relaxed fractional coordinates put every atom within 0.04 Å of its measured place."], "notes_on_the_results": {"notes": ["Relaxed GaV₄S₈: space group F-43m, 13 atoms in the primitive cell, 16.53 Å³ per atom, 4.10 g/cm³", "Neighbours: Ga has 4 S at 2.27 Å [GaS₄ tetrahedron]. V has 6 S (3 at 2.26 and 3 at 2.50 Å) and 3 V at 2.79 Å [VS₆ octahedron, uneven bonds, angles 74 to 102°]. S1 has 1 Ga at 2.27 Å and 3 V at 2.50 Å. S2 has 3 V at 2.26 Å.", "Formation energy: −1.004 eV per atom, from α-Ga (space group Cmce), bcc V (space group Im-3m) and orthorhombic S₈ (space group Fddd).", "Magnetism: no moments.", "This is the lowest state found from seven collinear starts. On the structure relaxed from parallel spins, rougher runs with fewer k-points give the states these energies in meV per V, by the share of V–V pairs that are opposed: half at 2.87 Å and half at 3.89 Å (0.2 μB on V), −21; parallel (0.3 μB on only half of the V), −21; 2/3 at 2.87 Å and none at 3.89 Å (0.2 μB on V), −20; no moments, −19.6; parallel (1.0 μB on V), 0. With each relaxed and with the full k-points, this state lies 42 meV per V below the state that is the list's zero. The list leaves out further states, from +13.2 up.", "Band gap (PBEsol): none, so it is a metal. The density of states at the Fermi level, averaged over about 0.1 eV, is 0.63 per eV per atom."]}, "run_times": {"this_calculation": ["PBEsol single point, 12 runs (13 atoms): from 6 s (6×6×6 k-mesh, light settings) to 39 s (6×6×6 k-mesh, spin-polarised, light settings) on 4 vCPUs (AMD EPYC), summing to 3.0 min.", "PBEsol single point, 3 runs (26 atoms, 108 k-points, spin-polarised, light settings): 14 to 15 s each on 16 vCPUs, summing to 44 s.", "PBEsol relaxation, 7 runs (spin-polarised): from 17 s (13 atoms, 6×6×6 k-mesh, 7 steps) to 63 s (26 atoms, 96 k-points, 6 steps) on 16 vCPUs, summing to 4.5 min.", "PBEsol relaxation (13 atoms, 6×6×6 k-mesh, 5 steps): 10 s on 4 vCPUs (AMD EPYC).", "PBEsol single point with band energies (13 atoms, 6×6×6 k-mesh, bands at 45 k-points): 10 s on 4 vCPUs (AMD EPYC).", "Together these used 97 vCPU-minutes."]}}